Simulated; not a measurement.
{"formula": "Th3N4", "space_group": "R-3m", "property": "infrared spectrum", "method": {"name": "r²SCAN, from the harmonic vibrations at Γ and the Born charges", "program": "dft", "known_error": "In our tests of r²SCAN on 200 measured infrared and Raman lines of 41 crystals, half of the frequencies were within 1.6% and nine in ten within 7%, soft ones worst, but no intensity was compared with a measurement."}, "notes": ["By symmetry, the optical modes are 3A1g + 3Eg, seen in Raman spectra alone; and 3A2u + 3Eu, seen in infrared spectra alone.", "Only a few kinds of bond are examined in naming a mode's motion, so it may also stretch others.", "The lines are at their harmonic, transverse frequencies. Stability away from Γ wasn't calculated. Intensities are areas, averaged over directions and for a mole of the formula as it's written. A relative one has the largest as 100, and is null where symmetry forbids the line. Brackets give the direction of the field that is absorbed. Only the main shares of the kinetic energy are given.", "The values leave out spin–orbit coupling.", "The remaining notes are on the crystal's structure and ground state.", "The gap in r²SCAN is typically 20 to 30% too narrow, by our tests."], "structure": {"cell": {"a": 3.874, "c": 27.468}, "sites": [["Th", "3a", 0, 0, 0], ["Th", "6c", 0, 0, 0.2219], ["N", "6c", 0, 0, 0.1325], ["N", "6c", 0, 0, 0.377]], "relaxed_in": "r²SCAN", "starting_structure": "a measured one from the Crystallography Open Database"}, "values": {"infrared_active_lines": 6, "strongest_line_cm-1": 192, "its_intensity_km_per_mol": 6551, "total_intensity_km_per_mol": 14451, "highest_polar_longitudinal_frequency_cm-1": 627, "lines": [{"frequency_cm-1": 62, "symmetry": "Eu (⊥ c)", "relative_intensity": 0, "raman_active": false, "kinetic_energy": "Th 97%"}, {"frequency_cm-1": 94, "symmetry": "Eg", "relative_intensity": null, "raman_active": true, "kinetic_energy": "Th 98%"}, {"frequency_cm-1": 117, "symmetry": "A2u (∥ c)", "relative_intensity": 0, "raman_active": false, "kinetic_energy": "Th 94%"}, {"frequency_cm-1": 153, "symmetry": "A1g", "relative_intensity": null, "raman_active": true, "kinetic_energy": "Th 96%"}, {"frequency_cm-1": 189, "symmetry": "A2u (∥ c)", "relative_intensity": 57, "raman_active": false, "kinetic_energy": "N 91%"}, {"frequency_cm-1": 192, "symmetry": "Eu (⊥ c)", "relative_intensity": 100, "raman_active": false, "kinetic_energy": "N 94%", "motion": "stretches Th–N"}, {"frequency_cm-1": 290, "symmetry": "Eg", "relative_intensity": null, "raman_active": true, "kinetic_energy": "N 100%", "motion": "stretches Th–N"}, {"frequency_cm-1": 444, "symmetry": "Eu (⊥ c)", "relative_intensity": 61, "raman_active": false, "kinetic_energy": "N 96%", "motion": "stretches Th–N"}, {"frequency_cm-1": 476, "symmetry": "A1g", "relative_intensity": null, "raman_active": true, "kinetic_energy": "N 100%"}, {"frequency_cm-1": 480, "symmetry": "A1g", "relative_intensity": null, "raman_active": true, "kinetic_energy": "N 96%", "motion": "stretches Th–N"}, {"frequency_cm-1": 496, "symmetry": "Eg", "relative_intensity": null, "raman_active": true, "kinetic_energy": "N 99%", "motion": "stretches Th–N"}, {"frequency_cm-1": 542, "symmetry": "A2u (∥ c)", "relative_intensity": 2, "raman_active": false, "kinetic_energy": "N 95%", "motion": "stretches Th–N"}]}, "ground_state": {"method": "r²SCAN", "program": "dft", "energy_above_hull_meV_per_atom": 0, "magnetic_order": "none"}, "notes_on_the_results": {"notes": ["The Born charges, as means over directions and each element's atoms, are 5.32 for Th and −3.99 for N."]}, "run_times": {"this_property": ["r²SCAN DFPT Γ-point phonons, permittivity and Born charges with their ground state (7 atoms, 121 k-points, further k-points of its own for the field's response): 48 s on 4 vCPUs (Intel Xeon)."]}}